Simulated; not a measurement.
{"film": "amorphous InGaZnO₄ (cooled at 270 K/ps)", "defect": "one F in place of an O", "series": "F atoms in place of O in amorphous InGaZnO₄ (cooled at 270 K/ps), from site to site", "method": "Plane-wave PAW DFT in our DFT code, at the one k-point (¼, ¼, ¼) and at the film's own fixed lattice. r²SCAN found the structures, with the middle of a smooth cutoff at 330 eV in the searches and then at 540 eV. HSE06, DD-PBE0 and HISS are single points at those structures, at 510 eV. DD-PBE0 has 1/ε∞ = 0.279 of exact exchange, by the film's calculated ε∞, and HISS is a double range-separated hybrid. An even number of electrons was relaxed without spin, and then tested for a lower magnetic state in r²SCAN, but not in the hybrids. \"HSE06, relaxed\" is no single point, but has each structure converged again in HSE06. At each charge DFT relaxed starting structures about the site. Where a first round of those gave a form of the wanted sort, with an even number of electrons, a learned potential proposed more. The lowest form of that sort was taken, which needn't be the lowest in the cell. Where hops were searched, it then settled, step by step, into any lower minimum that it reaches with its charge kept, either over less than 0.2 eV or, if that minimum is no hop away, by a way no higher than its lowest hop. The film wasn't annealed about it. At +1 it's the ion F⁻ at the chosen O's site, or within 2.5 Å of it. At −1, r²SCAN searched for a form that traps two further electrons on metals, of which one lies within 4.2 Å of that site or of the ion. Where there is none, or the level (+1/−1) lies over the conduction edge, it's a shallow donor as far as this search shows, and any such trap is at most metastable. Its starts had the ion at or beside its site, so that form and level are for an ion that has had no time to diffuse away. Parting into a neutral vacancy and a distant ion is often lower, and is estimated apart, where both were calculated. That adds the vacancy's formation energy to that of the added ion that is its cell's lowest in r²SCAN, with no interaction or barrier. Charge 0 wasn't searched, since all three traps of one electron that we tested gave it to the band in a larger cell. A formation energy has the Fermi level at the same method's conduction edge, counts F from ½F₂ and O from ½O₂ at rest, and has Kumagai and Oba's correction for a charge's images. A level (q/q′) is the Fermi level at which those charges' lowest forms tie. Unless they say otherwise, levels are counted from the same method's conduction edge in the perfect cell, with its atoms at rest, so a positive one is in the band. The valence edge is that cell's highest filled level, and a level under it means that the holes would rather be in the band. Two charges' forms may lie at different places, and what is calculated from both then includes the energy of that move. The edges are from a 2×2×2 mesh through Γ. Electrons that spread over more than a quarter of the atoms are the band's, and give no value. Atoms' charges and spins, lengths and harmonic wavenumbers are r²SCAN's, the last with all but the defect's own atoms held. A free energy adds the ideal gases, those atoms' modes and an O₂'s spin states, less the chosen O's three modes for each O of the film that those atoms include or replace, and no other change in the film's vibrations or edges. To see whether the glass itself had relaxed, each of r²SCAN's forms was undone and relaxed, which can miss a gain. A form one hop away wasn't, and may include one. It's the end of a hop that was recorded, and others may end lower. In, Ga and Zn count as bonded to O, F or N within 2.65, 2.35 and 2.5 Å, and to Cl within 0.35 more. Two anions are bonded within 2.1 Å, or 2.3 with Cl. A metal's count of O leaves out an added O₂. Its bond to O is broken or made if it passes that length by 0.15 Å on both sides. Coordinates are in Å from the middle of the defect's anions, or from the O that has most of a lone hole, as are a form's distances to the chosen site and to other forms. The film's change leaves out any atom that is added or taken out, with its bonds.", "film's_making": "The film is modelled by 8 cubic, periodic and stoichiometric cells of 168 atoms, with no surface and no hydrogen of their own. A learned potential cooled each from a melt, at 270 K/ps from 1,900 to 700 K, at no pressure. r²SCAN relaxed the cells to zero pressure, though a cube keeps a shear stress of about 1 GPa, and aged them: it put a vacancy (neutral, and +2) or a proton at each O, or a hydride beside each metal atom, relaxed, undid that and relaxed again, and kept any form that was over 0.04 eV lower with no O–O or metal–metal bond. A wider search can still find lower ones. A sputtered or ALD film isn't made so, and its structure may differ.", "known_errors": "At 30 sites of ten such defects in three compositions, r²SCAN's search was repeated with up to twice the starts and other random shakes. Of their 55 forms, 51 kept their energy within 0.05 eV. The other four differed by 0.3 to 0.5 eV (20 to 35% of r²SCAN's mean gap), two each way, so a search can miss a lower form. The two that fell were among the five traps beside F or Cl, so the level (+1/−1) may well be too high, there by 0.15 eV. In cells four times as large, relaxed again in r²SCAN at the lower cutoff and with no new search, 55 formation energies moved by 0.13 eV, and 39 levels by 0.12 (root mean squares; both about 9% of that gap). Those of charged added O, of two holes and of two trapped electrons moved by up to 0.5. At the same structures, 16 r²SCAN levels differed in VASP by 0.04 eV, and 47 formation energies by 0.08 (root mean squares; 3 and 6% of that gap). From each method's conduction edge, 27 two-electron levels of added O, and of N, F or Cl in an O's place, lay on average 0.60 eV higher in r²SCAN than in the RPA with G₀W₀'s edge, and 0.42 higher in HSE06 (20 and 14% of G₀W₀'s gap). DD-PBE0's and HISS's differed from the RPA's by 2 and 4% of it (root mean squares).", "lab_check": "No energy or level of this defect in an amorphous film was compared with a measurement, so those and their trends with composition are unchecked. In crystals, the enthalpies of making ZnF₂ and GaF₃ from their metals' oxides and F₂, with O₂ given off, were compared with measured ones, at 298 K and with r²SCAN's harmonic modes. HSE06's were 2.5% off (0.05 eV for each F; a root mean square), within our bar of 0.2 eV, r²SCAN's and DD-PBE0's 3%, and HISS's 6%. In crystalline In₂O₃ and ZnO, r²SCAN's search found no form that traps further electrons. That agrees with measured films of In₂O₃ and (Mg,Zn)O, in which F is a shallow donor, though most of their F gives no carrier. HSE06's gap of amorphous InGaZnO₄ is 21% under measured ones, and DD-PBE0's and HISS's are 8 to 9% over.", "cell": {"atoms": "In24 Ga24 Zn24 O96", "side_Å": 13.06, "film's_density_g/cm³": 5.75}, "site": "cell 1, site 118 (In2GaZn), an O that was chosen at random, apart from its cell's others", "that_O_in_the_perfect_film": {"its_metals_(and_how_many_O_each_has)": "Ga at 1.83 Å (4 O), Zn at 2.02 Å (4 O), In at 2.14 Å (5 O), In at 2.21 Å (6 O)", "Bader_charge_e": -1.29, "electron's_potential_energy_over_the_mean_at_O_eV": -0.36, "atoms_within_3.5_Å_of_it_xyz": "O 0.00 0.00 0.00; Ga -1.00 0.44 -1.47; Zn 2.01 0.00 -0.06; In -0.68 0.97 1.78; In -0.24 -2.13 0.56; O -1.35 -1.05 2.09; O 1.94 -1.76 0.89; O 1.94 0.11 -2.02; O -0.96 2.68 0.47; O -2.71 0.64 -0.85; O -1.00 -0.89 -2.77; O 0.64 -2.69 -1.41; O 1.20 1.03 2.70; O -0.76 1.71 -2.80; O -2.10 -2.67 -0.39; O 3.00 1.61 0.47"}, "cell's_gap_eV": {"r²SCAN": 1.52, "HSE06": 2.63, "DD-PBE0": 3.61, "HISS": 3.57, "HSE06, relaxed": 2.67}, "calculated_static_permittivity_in_the_correction": 12.3, "charges": [{"charge": "+1", "starting_structures": "26", "it_is": "a fluoride ion", "its_anions": [{"atom": "F", "its_metals_(and_how_many_O_each_has)": "Ga at 1.90 Å (3 O), Zn at 2.29 Å (3 O), In at 2.30 Å (4 O), In at 2.36 Å (5 O)", "Bader_charge_e": -0.79}], "from_the_chosen_site_Å": 0.07, "film's_change": {"furthest_move": "Zn by 0.45 Å", "bonds_broken": "1 Zn–O", "bonds_made": "1 Zn–O"}, "atoms_within_3.5_Å_xyz": "F 0.00 0.00 0.00; Ga -1.04 0.44 -1.53; Zn 2.29 -0.15 -0.04; In -0.77 0.98 1.93; In -0.22 -2.25 0.65; O 1.87 0.08 -1.91; O -1.30 -1.07 2.10; O 1.92 -1.78 0.95; O -0.98 2.57 0.53; O -2.67 0.54 -0.79; O -0.98 -0.93 -2.74; O 0.64 -2.69 -1.32; O 1.13 1.00 2.78; O -0.69 1.70 -2.81; O 2.98 1.56 0.55; O -2.07 -2.70 -0.33", "its_own_atoms'_wavenumbers_cm⁻¹": [412, 315, 238], "formation_energy_eV": {"r²SCAN": -0.43, "HSE06": -0.13, "DD-PBE0": 0.29, "HISS": 0.3, "HSE06, relaxed": -0.11}, "of_which_the_images'_correction_in_r²SCAN_eV": 0.11, "to_add_for_a_free_energy_eV": {"against": "1 bar of F₂ and 0.2 bar of O₂", "100 °C": -0.07}}, {"charge": "−1", "starting_structures": "39, of which 27 shared their charge with a band, or had no bond to hold it", "it_is": "a fluoride ion, with two electrons trapped near it", "its_anions": [{"atom": "F", "its_metals_(and_how_many_O_each_has)": "Ga at 1.91 Å (4 O), Zn at 2.08 Å (3 O), In at 2.26 Å (5 O)", "Bader_charge_e": -0.77}], "trapped_electrons": {"of_the_highest_filled_level": "In with 3 O has 38% (and gains 0.99 e)"}, "from_the_chosen_site_Å": 0.17, "film's_change": {"furthest_move": "In by 2.82 Å", "move_over_0.5_Å": "1 In and 5 O", "bonds_broken": "2 In–O", "bonds_made": "3 In–O and 1 Ga–O"}, "atoms_within_3.5_Å_xyz": "F 0.00 0.00 0.00; Ga -0.61 0.49 -1.74; Zn 2.07 0.05 -0.10; In -0.15 -2.21 0.44; O 1.57 0.27 -2.02; O -2.34 0.57 -1.07; O 2.04 -1.69 0.78; O -0.90 -1.41 2.20; O -0.68 2.97 -0.44; O 0.74 -2.61 -1.51; O 1.25 1.08 2.67; O -0.86 -0.90 -2.97; O -2.01 -2.67 -0.52; In -2.58 2.26 0.10", "its_own_atoms'_wavenumbers_cm⁻¹": [417, 333, 241], "trapped_electrons'_Kohn–Sham_level_from_the_conduction_edge_eV": {"r²SCAN": -0.31, "HSE06": -0.81, "DD-PBE0": -1.64, "HISS": -1.2, "HSE06, relaxed": -0.93}, "formation_energy_eV": {"r²SCAN": 1.17, "HSE06": 1.1, "DD-PBE0": 0.75, "HISS": 1.19, "HSE06, relaxed": 1.06}, "of_which_the_images'_correction_in_r²SCAN_eV": 0.05, "to_add_for_a_free_energy_eV": {"against": "1 bar of F₂ and 0.2 bar of O₂"}}], "between_the_charges'_forms_in_r²SCAN_Å": {"+1 and −1": 0.2}, "levels_from_the_conduction_edge_eV": {"(+1/−1)": {"r²SCAN": 0.8, "HSE06": 0.61, "DD-PBE0": 0.23, "HISS": 0.45, "HSE06, relaxed": 0.58}}, "stablest_of_these_charges_at_the_conduction_edge,_before_any_hop": {"r²SCAN": "+1", "HSE06": "+1", "DD-PBE0": "+1", "HISS": "+1", "HSE06, relaxed": "+1"}, "those_methods_agree_on_it": true, "formation_energy_of_this_site's_bare_vacancy,_before_any_settling_elsewhere,_by_charge_eV": {"+2": {"r²SCAN": 4.02, "HSE06": 4.37, "DD-PBE0": 5.28, "HISS": 5.6, "HSE06, relaxed": 4.4}, "0": {"r²SCAN": 4.2, "HSE06": 3.98, "DD-PBE0": 4.06, "HISS": 4.48, "HSE06, relaxed": 3.97}}, "energy_of_filling_it_from_½F₂,_with_electrons_at_the_conduction_edge_eV": {"from charge 0 to +1": {"r²SCAN": -4.64, "HSE06": -4.11, "DD-PBE0": -3.77, "HISS": -4.18, "HSE06, relaxed": -4.08}, "from charge +2 to +1": {"r²SCAN": -4.45, "HSE06": -4.5, "DD-PBE0": -5.0, "HISS": -5.31, "HSE06, relaxed": -4.51}}, "if_it_parts_into_that_vacancy_and_a_distant_ion": {"added_ions_compared_in_this_cell": 2, "level_(+1/−1)_with_that_sum,_from_the_conduction_edge_eV": {"r²SCAN": 0.36, "HSE06": 0.2, "DD-PBE0": -0.18, "HISS": -0.03, "HSE06, relaxed": 0.18}}, "notes": ["At charge −1, in r²SCAN, the highest filled level lies within 0.55 eV of the conduction edge, so in a larger cell the band may take its electrons.", "At charge −1, the film doesn't go back once the defect is undone, but in r²SCAN stays 1.54 eV over where it began.", "In r²SCAN, HSE06, DD-PBE0, HISS and relaxed HSE06 it's a shallow donor here, unless the ion can leave its site behind, and this form at −1 is at most metastable."], "note_on_the_runs": "A run of rough relaxations has up to four, with the time of all and the steps of the longest.", "run_times": ["rough r²SCAN relaxations of a search, in our DFT code, 28 runs (168 atoms): 110 to 1,683 s each on 4 vCPUs (AMD EPYC, Intel Xeon).", "relaxations with a learned potential, and not DFT (168 atoms): 5 s on one shared H100.", "r²SCAN relaxation and single point, in our DFT code, 4 runs (168 atoms): 156 to 469 s each on 8 vCPUs (AMD EPYC, Intel Xeon).", "single points in HSE06, DD-PBE0, HISS, with the search for lower states, in our DFT code, 2 runs (168 atoms): 42 to 63 s each on one H100.", "HSE06 relaxation and single point, in our DFT code, 2 runs (168 atoms): 25 to 26 s each on one H100.", "r²SCAN force constants by finite differences, in our DFT code, 3 runs (168 atoms): 175 to 225 s each on 8 vCPUs (AMD EPYC).", "the molecule F₂ in each method, with its modes, in our DFT code (2 atoms): 166 s on 8 vCPUs (AMD EPYC).", "the molecule O₂ in each method, in our DFT code (2 atoms): 69 s on one H200.", "rough r²SCAN relaxations of a search, in our DFT code (168 atoms): 43 s on 8 vCPUs (AMD EPYC).", "r²SCAN relaxation and single point, in our DFT code (168 atoms): 14 s on one H100.", "single points in HSE06, DD-PBE0, HISS, with the search for lower states, in our DFT code (168 atoms): 38 s on one H200.", "HSE06 relaxation and single point, in our DFT code (168 atoms): 26 s on one H200.", "single points in r²SCAN, HSE06, DD-PBE0, HISS, with the search for lower states, in our DFT code (168 atoms): 129 s on one H100.", "single points in HSE06, with the search for lower states, in our DFT code (168 atoms): 36 s on one H200."]}